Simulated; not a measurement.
{"formula": "SrCu3Si", "space_group": "P4/nmm", "property": "electric field gradients and quadrupole couplings", "method": {"name": "r²SCAN", "program": "dft", "known_error": "In our tests on 74 crystals, 83 quadrupole couplings of various elements lay typically 10% from the measured ones, and within 25% four times in five, though small ones can be far off."}, "notes": ["The gradients are for atoms at rest. Vzz is the tensor's principal value of largest size. A coupling is the size of eQVzz/h, for the isotope's tabulated quadrupole moment Q (Stone, IAEA, INDC(NDS)-0833, 2021). A site's number counts its element's sites in the structure's order."], "caution": "Some of these results are doubtful; see the notes after them.", "values": {"sites": {"Sr": {"Vzz_1e21_V_per_m2": 0.96, "asymmetry": 0.0, "isotope": "87Sr", "quadrupole_coupling_size_MHz": 7.04, "highest_NQR_line_MHz": 1.17}, "Cu1": {"Vzz_1e21_V_per_m2": -2.69, "asymmetry": 0.0, "Vzz_axis": "along c (towards a neighbouring Si)", "isotope": "63Cu", "quadrupole_coupling_size_MHz": 14.3, "highest_NQR_line_MHz": 7.17}, "Cu2": {"Vzz_1e21_V_per_m2": -4.59, "asymmetry": 0.13, "Vzz_axis": "at 16° to its shortest bond (to Si)", "isotope": "63Cu", "quadrupole_coupling_size_MHz": 24.4, "highest_NQR_line_MHz": 12.2}, "Si": {"Vzz_1e21_V_per_m2": 1.24, "asymmetry": 0.0}}}, "structure": {"origin_choice": 2, "cell": {"a": 5.948, "c": 4.95}, "sites": [["Sr", "2a", 0.75, 0.25, 0], ["Cu", "2c", 0.25, 0.25, 0.2185], ["Cu", "4e", 0, 0, 0.5], ["Si", "2c", 0.25, 0.25, 0.7263]], "relaxed_in": "r²SCAN", "starting_structure": "a calculated one, made by putting other elements into a structure from the Materials Project or the Crystallography Open Database and relaxing it with the learned potential PET-OMat"}, "ground_state": {"method": "r²SCAN", "program": "dft", "energy_above_hull_meV_per_atom": 57, "magnetic_order": "none"}, "notes_on_the_results": {"notes": ["By Löwdin's projections, Cu1's d orbitals hold 9.76 electrons, and dxy + dx²−y² − (dxz + dyz)/2 − dz² is +0.06, with z along the axis of Vzz; Cu2's d orbitals hold 9.76 electrons, and dxy + dx²−y² − (dxz + dyz)/2 − dz² is +0.07, with z along the axis of Vzz. These counts move charge from anions to cations, so they compare only between sites with like neighbours, and to about 0.03 electron. A positive imbalance makes Vzz more positive, but uneven p orbitals, which aren't counted, often outweigh it.", "At Sr and Si, a coarser mesh of k-points may change the gradient by up to a quarter, or by 0.04 × 10²¹ V/m² where it is small."]}, "run_times": {"this_property": ["r²SCAN single point with electric field gradients, 2 runs (10 atoms): 12 s (1,134 k-points) and 15 s (2,156 k-points) on 16 vCPUs (AMD EPYC).", "r²SCAN single point (10 atoms, 490 k-points): 38 s on 4 vCPUs (AMD EPYC).", "Together these used 9.7 vCPU-minutes."]}}